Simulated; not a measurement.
{"formula": "IrPdBi6", "space_group": "R-3", "property": "relaxed structure and formation energy", "method": {"name": "r²SCAN+rVV10", "program": "dft"}, "notes": ["A learned potential took the relaxation's first steps, and DFT finished it. No distortion of lower symmetry was looked for, except any that an order of spins or orbitals brings, so the crystal may be unstable against one.", "The hull is built from a list of measured and predicted phases of these elements, in the same method. Most of those were relaxed by a learned potential and then loosely by DFT, which in a few left the potential's cell as it was.", "In our tests the cohesive energies of 22 transition metals missed by 0.4 eV per atom on average, and a compound carries its elements' errors in proportion.", "Without spin–orbit coupling, which lowers free atoms of Tl, Pb, Bi and Po, the cohesive energy is too high.", "The states at the Fermi level are averaged over about 0.1 eV.", "The formation energy is relative to fcc Ir, fcc Pd (ferromagnetic in r²SCAN+rVV10, unlike the real metal; the moments lower that metal by about 10 meV per Pd atom) and rhombohedral Bi.", "Our list of phases has no other structure of this formula, so none was compared."], "values": {"formation_energy_eV_per_atom": 0.006, "energy_above_hull_meV_per_atom": 115, "cohesive_energy_eV_per_atom": 3.41, "band_gap_eV": 0.0, "states_at_fermi_level_per_eV_per_atom": 0.51, "unenhanced_sommerfeld_coefficient_mJ_per_K2_per_mol_of_atoms": 1.19, "density_g_per_cm3": 11.76, "volume_Å3_per_atom": 27.39, "magnetic_order": "none", "formation_energy_with_spin_orbit_eV_per_atom": 0.042, "band_gap_with_spin_orbit_eV": 0.0, "states_at_fermi_level_with_spin_orbit_per_eV_per_atom": 0.63, "dimensions_of_bonding": 3, "is_polar": false, "nearest_neighbours_Å": {"Ir–Bi": 2.72, "Pd–Bi": 2.8}, "neighbours": {"Ir": "6 Bi at 2.72 Å [octahedron]", "Pd": "6 Bi at 2.80 Å [octahedron, angles 80 to 100°]", "Bi": "1 Ir at 2.72 Å, 1 Pd at 2.80 Å (Ir–Bi–Pd 120°) and 1 Bi at 3.17 Å"}, "lowest_mixture_of_other_formulas": [{"formula": "IrBi3", "space_group": "Im-3", "share_of_atoms": 0.5, "formation_energy_eV_per_atom": -0.052, "structure_is_by_analogy": true}, {"formula": "PdBi2", "space_group": "Fm-3m", "share_of_atoms": 0.375, "formation_energy_eV_per_atom": -0.222, "structure_is_from": "Alexandria"}, {"formula": "Bi", "share_of_atoms": 0.125}], "energy_above_that_mixture_meV_per_atom": 115}, "structure": {"cell": {"a": 6.671, "c": 17.061}, "sites": [["Ir", "3a", 0, 0, 0], ["Pd", "3b", 0, 0, 0.5], ["Bi", "18f", 0.0231, 0.3077, 0.7562]], "relaxed_in": "r²SCAN+rVV10", "before_relaxation": {"source": "a calculated one from the Alexandria database", "space_group": "R-3", "cell": {"a": 6.846, "c": 16.606}, "sites": [["Ir", "3a", 0, 0, 0], ["Pd", "3b", 0, 0, 0.5], ["Bi", "18f", 0.0135, 0.3034, 0.7525]]}}, "notes_on_the_results": {"notes": ["The values with spin–orbit coupling rest on a further run, with no atom moved. All the others leave it out. In our tests on four compounds of Pb, formation energies lay 0.12 eV per atom below measured enthalpies on average without the coupling, and 0.03 below with it. The coupling's change in the states at the Fermi level is only rough, above all near a band's edge, since its tetrahedra aren't corrected for the bands' curvature.", "The PdBi₂ in the mixture lies 8 meV per atom below a measured form, which is in space group C2/m (COD 9012855).", "No moments survive from a start with parallel spins."], "on_the_method": {"known_error": "On compounds with a large volume per atom in our tests, it missed measured formation enthalpies by 0.06 eV per atom and volumes by 1.7% on average. Its competing phases and elements may have used any of our builds. Put on one zero, their energies agreed within 0.13 meV per atom in nine of ten, but about one magnetic run in fifty ended in another state."}}, "run_times": {"relaxation_and_ground_state": ["The learned potential PET-MAD, first guess at the structure, which DFT may not use (8 atoms): 12 s on 4 vCPUs (AMD EPYC).", "r²SCAN+rVV10 single point, 2 runs (8 atoms): 5 s (162 k-points, light settings) and 7 s (50 k-points, spin-polarised) on 4 vCPUs (AMD EPYC).", "r²SCAN+rVV10 single point, 2 runs (8 atoms): 6 s (162 k-points, spin-polarised, light settings) and 10 s (432 k-points) on 16 vCPUs (Intel Xeon).", "r²SCAN+rVV10 relaxation (8 atoms, 6×6×6 k-mesh, 7 steps): 22 s on 16 vCPUs (Intel Xeon).", "r²SCAN+rVV10 single point with band energies (8 atoms, 6×6×6 k-mesh, bands at 172 k-points): 13 s on 16 vCPUs (Intel Xeon).", "r²SCAN+rVV10 single point with density of states (8 atoms, 98 k-points, 784-point k-mesh for the density of states): 9 s on 16 vCPUs (Intel Xeon).", "r²SCAN+rVV10+SOC single point with density of states (8 atoms, 98 k-points, 784-point k-mesh for the density of states): 28 s on 16 vCPUs (Intel Xeon).", "Together these used 25 vCPU-minutes."]}}